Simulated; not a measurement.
{"material": "amorphous SiO₂/largely crystalline HfO₂ with an oxide layer of 75% Sc and 25% Bi", "family": "dipole layers between amorphous silica and largely crystalline hafnia", "design": {"dopant": "Bi", "codopant": "Sc", "share": 75}, "added_cations_1e14_per_cm2": {"Bi": 1.81, "Sc": 5.44}, "method": "Learned potentials made this structure. NEP89 quenched the two films, and PET-MAD relaxed them, and then, with every mass set to 25 u, melted the middle of the stack at 5000 K, held it at 3200 K for 4.5 ps, cooled it to 1400 K in 9 ps and then to 100 K, and relaxed it. r²SCAN at 500 eV (PAW, Γ point, dipole correction) then relaxed it for up to 12 steps, towards 0.12 eV/Å. Atoms tagged 0 stayed where the potentials put them, and those tagged 2 moved as one body. The undoped stacks' and crystalline oxides' values were calculated beforehand in the DFT code, with the same PAW files. A threshold shift is the vacuum step of a blank, which is the same stack with a layer of HfO₂, less this stack's.", "check_against_measurements": "This method missed its check: for six elements, differences between mean shifts were 0.32 V off, where 0.25 was allowed and predicting no change gives 0.44. That supports a large change's direction, and not its size. The other quantities are unchecked. No measured shift was compared for Bi. Measured with Sc alone, in other stacks: −0.05 V for a whole film of its oxide, with fixed charge taken out (Adachi et al., ECS Transactions 11(4), 157, 2007).", "limits": "There is no silicon channel, gate metal or fixed charge, and the layer was put at the interface by hand. The potentials have no explicit long-range electrostatics. PET-MAD's energies favour large dipoles more than r²SCAN's do, so it probably exaggerates differences between layers. The slab's free faces can set its gap. The melt's height is fixed by an assumed volume for each oxide, which the added thickness mostly repeats.", "note": "This is one small glass. Its step scatters from glass to glass by 0.6 to 1.2 V, depending on the layer, so only the mean of many is a prediction. A state's shares are as the DFT code divides it among the atoms, and another division would give other shares.", "zero_of_the_shifts": "The blank only adds HfO₂ to HfO₂, which should shift nothing, yet its vacuum step lies 0.26 ± 0.05 V from that of the stack with no layer, for an unknown cause. So the zero of these shifts is unsure by about that much, and those from the blank were mostly more negative than the measured ones.", "threshold_shift_of_all_cells_V": {"mean": -0.292, "standard_error": 0.066, "cells": 126, "mean_from_the_stack_with_no_layer": -0.022}, "r2SCAN": {"vacuum_step_hafnia_less_silica_eV": -1.455, "slab_gap_eV": 3.641, "highest_filled_state_shares": {"Si": 0.0, "O": 0.85, "Hf": 0.03, "Bi": 0.11, "Sc": 0.02}, "lowest_empty_state_shares": {"Si": 0.01, "O": 0.4, "Hf": 0.05, "Bi": 0.53, "Sc": 0.02}, "threshold_shift_V": -0.071, "largest_force_left_eV_per_angstrom": 0.202, "dopants": {"Bi": {"effective_coordination_number": 3.99, "oxygen_bond_angstrom": 2.209, "share_of_its_oxygens_on_Si": 0.0, "share_of_its_oxygens_on_Hf": 1.0}, "Sc": {"effective_coordination_number": 4.27, "oxygen_bond_angstrom": 2.038, "share_of_its_oxygens_on_Si": 0.12, "share_of_its_oxygens_on_Hf": 0.92}}, "Si_O_Si_bridges": 45, "oxygens_on_one_Si": 6, "O_O_bonds": 0}, "structure_from_the_learned_potentials": {"cell_angstrom": [10.5, 10.5, 29.0], "elements": "Si Si O O Si O Si O Si Si O O O O O O Si O O Si O O Si O O O O O Si O O O O Si O O Si Si O O Si O Si Si O O Si Si O O O O O O Si O O O O O O O Si O O Si O Si Si O O Si O O O Hf Hf O Hf Hf O Hf Hf O O O O O O Hf O O O O O O O O O Hf Hf O O O Hf Hf O O O Hf O O O O Hf O Hf O O Hf Hf O Hf Hf Hf Hf O O O O O Hf O Hf O O O O O Hf O O O Hf O O O Bi Sc O Sc Sc O Sc O Bi O O O Sc Sc O O O", "tags": "10101111000111100010000110110000000110011110001110101001110001100001000111221222111212212211122122212112111212222121112212112121112222112121112211111111111111111111", "positions_angstrom": [[9.852, 5.03, 10.741], [3.743, 7.962, 6.215], [10.079, 8.042, 13.035], [6.683, 7.696, 8.11], [7.435, 4.484, 12.465], [1.329, 7.882, 9.522], [5.81, 9.954, 12.511], [2.721, 5.632, 9.267], [7.82, 4.75, 7.268], [2.595, 2.684, 7.544], [5.491, 1.182, 6.381], [1.883, 0.713, 12.543], [7.22, 6.081, 12.85], [4.35, 0.095, 12.94], [6.008, 10.322, 10.886], [7.615, 5.301, 8.786], [2.109, 6.927, 8.524], [10.08, 1.79, 8.381], [6.24, 6.778, 10.543], [6.416, 6.373, 8.994], [4.412, 10.348, 8.343], [3.906, 3.559, 7.864], [4.159, 0.345, 6.807], [6.88, 10.467, 13.663], [5.583, 8.317, 12.644], [9.396, 4.462, 7.105], [3.663, 2.678, 12.602], [3.894, 1.098, 10.558], [6.806, 7.455, 6.498], [1.114, 6.364, 7.392], [6.284, 1.548, 8.878], [2.072, 2.208, 8.981], [2.573, 7.153, 5.363], [4.028, 4.717, 8.985], [5.128, 5.672, 8.332], [0.126, 4.028, 9.718], [10.21, 7.93, 9.554], [6.64, 1.864, 7.312], [7.368, 5.939, 6.243], [0.173, 5.25, 12.11], [0.318, 1.23, 12.504], [8.407, 4.422, 11.17], [9.375, 9.067, 12.055], [9.496, 8.738, 6.57], [3.752, 9.564, 5.915], [1.523, 3.654, 6.871], [3.411, 1.147, 12.119], [0.52, 2.455, 9.528], [4.348, 3.99, 10.357], [0.493, 5.216, 5.175], [7.88, 8.498, 11.825], [6.892, 3.44, 7.035], [10.344, 2.087, 13.792], [9.544, 8.254, 8.131], [1.056, 6.641, 5.8], [9.657, 6.51, 10.084], [9.958, 9.161, 10.554], [0.233, 1.833, 10.996], [3.296, 7.754, 7.779], [2.926, 1.389, 6.654], [8.011, 1.134, 6.915], [9.584, 0.097, 12.626], [4.442, 3.98, 11.962], [10.473, 7.84, 5.618], [5.292, 7.533, 5.882], [9.605, 1.288, 6.887], [10.063, 10.273, 6.505], [5.169, 0.57, 9.654], [0.107, 3.94, 6.167], [7.954, 8.522, 6.028], [10.096, 2.412, 5.778], [6.73, 7.367, 11.977], [6.485, 1.921, 15.462], [8.19, 8.447, 16.306], [2.08, 4.075, 22.008], [8.8, 0.574, 23.39], [7.506, 1.962, 17.379], [4.798, 7.58, 21.814], [3.553, 0.576, 23.399], [6.214, 2.326, 22.289], [6.808, 6.383, 17.523], [8.323, 1.783, 14.388], [10.199, 0.602, 19.642], [10.05, 4.078, 21.804], [4.677, 4.981, 15.619], [10.049, 0.577, 21.808], [4.849, 2.329, 23.766], [6.146, 9.282, 20.184], [4.799, 0.58, 21.812], [0.966, 5.826, 22.29], [1.591, 3.652, 17.364], [0.643, 0.557, 17.84], [6.179, 2.293, 20.212], [10.048, 7.577, 21.804], [2.079, 7.578, 22.009], [6.064, 3.374, 17.78], [10.097, 2.329, 23.764], [7.657, 9.327, 23.813], [7.656, 5.822, 23.818], [9.891, 9.64, 16.848], [6.214, 9.326, 22.292], [2.089, 7.25, 13.903], [3.743, 5.105, 18.468], [2.406, 2.326, 23.825], [6.7, 7.38, 19.434], [5.03, 3.874, 19.53], [0.682, 5.652, 19.985], [2.407, 9.327, 23.824], [0.904, 9.418, 20.269], [3.551, 7.576, 23.401], [7.328, 0.576, 21.998], [4.799, 4.084, 21.814], [2.079, 0.576, 22.011], [2.782, 6.763, 16.451], [0.966, 2.326, 22.293], [0.661, 2.414, 20.089], [4.882, 6.633, 16.872], [6.114, 5.675, 20.201], [10.098, 9.322, 23.764], [8.802, 7.572, 23.39], [8.778, 6.595, 16.937], [7.655, 2.324, 23.813], [5.194, 0.565, 19.512], [10.466, 7.768, 19.524], [0.965, 9.325, 22.292], [0.238, 6.325, 13.724], [7.329, 4.076, 21.999], [1.35, 4.782, 14.657], [3.82, 2.302, 19.265], [9.255, 9.451, 18.889], [7.325, 7.574, 22.006], [3.551, 4.076, 23.4], [10.098, 5.823, 23.761], [8.802, 4.073, 23.389], [10.149, 5.112, 17.578], [8.482, 0.417, 16.048], [4.848, 5.827, 23.776], [8.732, 1.796, 18.932], [2.406, 5.827, 23.82], [1.872, 5.645, 18.009], [9.439, 5.82, 15.19], [8.642, 6.833, 19.205], [4.85, 9.329, 23.77], [6.212, 5.824, 22.297], [8.873, 2.876, 16.102], [3.498, 1.767, 16.415], [1.998, 7.432, 19.018], [9.693, 4.059, 19.632], [3.444, 8.356, 19.902], [3.873, 5.27, 12.674], [2.332, 1.849, 17.94], [6.662, 9.75, 15.824], [4.816, 7.613, 18.65], [3.126, 5.554, 14.432], [0.708, 9.404, 15.431], [2.634, 8.816, 15.172], [6.25, 0.356, 17.745], [8.048, 3.562, 13.616], [6.021, 3.772, 12.196], [0.057, 3.95, 15.933], [4.918, 2.992, 16.057], [3.508, 10.142, 19.176], [5.273, 8.273, 15.845], [10.463, 7.68, 17.445]]}, "structure_after_r2SCAN": {"cell_angstrom": [10.5, 10.5, 29.0], "elements": "Si Si O O Si O Si O Si Si O O O O O O Si O O Si O O Si O O O O O Si O O O O Si O O Si Si O O Si O Si Si O O Si Si O O O O O O Si O O O O O O O Si O O Si O Si Si O O Si O O O Hf Hf O Hf Hf O Hf Hf O O O O O O Hf O O O O O O O O O Hf Hf O O O Hf Hf O O O Hf O O O O Hf O Hf O O Hf Hf O Hf Hf Hf Hf O O O O O Hf O Hf O O O O O Hf O O O Hf O O O Bi Sc O Sc Sc O Sc O Bi O O O Sc Sc O O O", "tags": "10101111000111100010000110110000000110011110001110101001110001100001000111221222111212212211122122212112111212222121112212112121112222112121112211111111111111111111", "positions_angstrom": [[10.062, 5.069, 10.695], [3.743, 7.962, 6.215], [10.408, 8.0, 12.894], [6.683, 7.696, 8.11], [7.599, 4.433, 12.446], [1.355, 7.927, 9.504], [5.966, 9.918, 12.428], [2.732, 5.643, 9.287], [7.82, 4.75, 7.268], [2.595, 2.684, 7.544], [5.491, 1.182, 6.381], [2.072, 0.773, 12.488], [7.264, 5.994, 12.855], [4.519, 0.07, 12.912], [6.081, 10.229, 10.795], [7.615, 5.301, 8.786], [2.109, 6.927, 8.524], [10.08, 1.79, 8.381], [6.34, 6.785, 10.546], [6.416, 6.373, 8.994], [4.412, 10.348, 8.343], [3.906, 3.559, 7.864], [4.159, 0.345, 6.807], [7.113, 10.452, 13.467], [5.712, 8.295, 12.62], [9.396, 4.462, 7.105], [3.951, 2.686, 12.622], [4.005, 1.115, 10.555], [6.806, 7.455, 6.498], [1.114, 6.364, 7.392], [6.284, 1.548, 8.878], [2.072, 2.208, 8.981], [2.573, 7.153, 5.363], [4.028, 4.717, 8.985], [5.128, 5.672, 8.332], [0.189, 4.03, 9.626], [10.236, 7.975, 9.546], [6.64, 1.864, 7.312], [7.368, 5.939, 6.243], [0.6, 5.266, 11.91], [0.514, 1.243, 12.466], [8.689, 4.452, 11.264], [9.539, 9.042, 12.075], [9.496, 8.738, 6.57], [3.752, 9.564, 5.915], [1.523, 3.654, 6.871], [3.606, 1.174, 12.123], [0.537, 2.451, 9.505], [4.386, 3.886, 10.278], [0.493, 5.216, 5.175], [8.066, 8.383, 11.94], [6.892, 3.44, 7.035], [10.614, 2.191, 13.718], [9.544, 8.254, 8.131], [1.056, 6.641, 5.8], [9.731, 6.538, 10.078], [9.961, 9.224, 10.526], [0.279, 1.818, 10.972], [3.296, 7.754, 7.779], [2.926, 1.389, 6.654], [8.011, 1.134, 6.915], [9.794, 0.084, 12.701], [4.706, 3.931, 11.837], [10.473, 7.84, 5.618], [5.292, 7.533, 5.882], [9.605, 1.288, 6.887], [10.063, 10.273, 6.505], [5.219, 0.536, 9.627], [0.107, 3.94, 6.167], [7.954, 8.522, 6.028], [10.096, 2.412, 5.778], [6.851, 7.307, 11.994], [6.89, 1.641, 15.396], [8.72, 8.354, 15.938], [2.788, 3.761, 21.636], [9.508, 0.26, 23.018], [8.002, 1.804, 17.305], [5.507, 7.266, 21.442], [4.261, 0.262, 23.027], [6.922, 2.012, 21.917], [7.381, 6.252, 17.166], [8.584, 1.683, 14.253], [10.823, 0.281, 19.334], [10.759, 3.764, 21.432], [5.208, 4.867, 15.292], [10.758, 0.263, 21.436], [5.557, 2.015, 23.394], [6.786, 9.002, 19.832], [5.507, 0.266, 21.44], [1.675, 5.512, 21.918], [1.77, 3.322, 17.392], [1.266, 0.278, 17.538], [6.864, 2.017, 19.784], [10.756, 7.263, 21.432], [2.788, 7.264, 21.637], [6.595, 3.271, 17.494], [10.806, 2.015, 23.392], [8.366, 9.013, 23.441], [8.365, 5.508, 23.446], [10.427, 9.537, 16.49], [6.922, 9.012, 21.92], [2.548, 7.248, 13.679], [4.252, 4.725, 18.094], [3.115, 2.012, 23.453], [7.282, 7.104, 19.108], [5.593, 3.628, 19.232], [1.415, 5.398, 19.623], [3.116, 9.013, 23.452], [1.597, 9.091, 19.901], [4.26, 7.262, 23.029], [8.037, 0.262, 21.626], [5.507, 3.77, 21.442], [2.787, 0.262, 21.639], [3.396, 6.642, 16.132], [1.674, 2.012, 21.921], [1.486, 2.003, 19.76], [5.478, 6.511, 16.534], [6.767, 5.358, 19.838], [10.806, 9.008, 23.392], [9.511, 7.259, 23.018], [9.321, 6.512, 16.566], [8.364, 2.01, 23.441], [5.757, 0.289, 19.256], [11.063, 7.514, 19.111], [1.674, 9.011, 21.92], [0.714, 6.316, 13.524], [8.038, 3.762, 21.627], [1.842, 4.761, 14.555], [4.435, 1.996, 19.069], [9.837, 9.214, 18.592], [8.034, 7.26, 21.634], [4.26, 3.762, 23.028], [10.806, 5.51, 23.389], [9.51, 3.76, 23.017], [10.804, 5.154, 17.122], [8.984, 0.347, 15.828], [5.557, 5.513, 23.404], [9.418, 1.542, 18.689], [3.114, 5.513, 23.448], [2.455, 5.419, 17.595], [9.84, 5.671, 14.808], [9.242, 6.629, 18.813], [5.559, 9.015, 23.398], [6.92, 5.51, 21.925], [9.217, 2.824, 15.996], [3.907, 1.824, 16.179], [2.554, 7.194, 18.529], [10.648, 3.675, 19.096], [3.93, 8.099, 19.529], [4.271, 5.31, 12.455], [2.877, 1.595, 17.807], [7.145, 9.678, 15.641], [5.351, 7.275, 18.389], [3.602, 5.539, 14.241], [1.21, 9.453, 15.021], [3.135, 8.79, 14.95], [6.823, 0.124, 17.526], [8.092, 3.48, 13.628], [6.287, 3.669, 11.91], [0.443, 3.769, 15.603], [5.421, 2.915, 15.822], [4.094, 9.869, 18.781], [5.788, 8.194, 15.599], [11.016, 7.631, 17.008]]}, "run_times": ["melt and quench of 2 cells with the learned potential PET-MAD, 64 runs (164 atoms): 3,296 to 5,388 s each on 4 vCPUs (AMD EPYC).", "r²SCAN relaxation, 126 runs (164 atoms): 92 to 1,962 s each on 16 vCPUs (AMD EPYC, Intel Xeon).", "HSE06 single point, 4 runs (164 atoms): 405 to 858 s each on 16 vCPUs (AMD EPYC, Intel Xeon)."]}